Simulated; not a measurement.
{"what": "The passage of one Ru atom through monolayer 1H-MoS₂ with a 21.8° tilt boundary of pentagons and heptagons, with Mo–Mo bonds.", "series": ["Metals through monolayer 1H-MoS₂ with a 21.8° tilt boundary of pentagons and heptagons, with Mo–Mo bonds (the metal changes)", "Ru through openings in monolayer 1H-MoS₂ (the opening changes)"], "method": "Plane-wave PAW DFT in our DFT code, with a smooth cutoff about 450 eV, Gaussian smearing of 0.01 eV, a dipole correction and a search for lower electronic states at each minimum and top. Structures, and every value that names no other method, are from r²SCAN+rVV10 on Γ alone, at its own lattice constant. The values of HSE06+rVV10, rev-vdW-DF2, RPBE are single points at those structures, and not their own minima or saddles. HSE06's rVV10 has our DFT code's own fitted damping. RPBE has no dispersion. Each value under energies includes the change that r²SCAN+rVV10 gave on a Γ-centred 3×3 k-mesh. The periodic cell is neutral, with one guest, and the sheet free-standing, with no substrate, metal film or field. Energies are static, with no zero-point or thermal terms, and with collinear spin and no spin–orbit coupling.", "search": "The learned potential PET-MAD-S 1.6 proposed the structures: it dropped the atom on up to ten spots of each face (or of one, where they're alike) and put it at 16 random places in the sheet, all within 2.6 Å of the defect's middle, and relaxed 15 ways through, of which 3 had their minima relaxed in DFT. The minima and tops given here were then relaxed in r²SCAN+rVV10, with every atom free and the cell fixed, the tops by a climbing elastic band. The atom was also dropped into the widest channel in r²SCAN+rVV10 itself. The path is the lowest over all those hops, which may be joined through copies by symmetry. Hops that looked far lower than the highest weren't climbed. No path was tried on which the atom stays behind in place of one of the sheet's, so a lower route may exist. The landings and the path were chosen on the coarser k-mesh. In choosing the deepest minimum, one more within 0.15 eV of the lowest was also compared on the finer one.", "lab_check": "The barriers are unchecked, as we found no measured one for a metal's passage through a known opening. Against related measurements, mostly on supported sheets or bulk crystals, r²SCAN+rVV10 missed two of our marks. Taking a top under the free atom's energy plus 0.3 eV as passable, it gave 4 of 5 reported outcomes (3 of them inferred with DFT's help), but not the only one that was blocked, Au at bilayer silica. For K on graphene it gave a binding 46% (0.46 eV) stronger, and a height just over 7% lower, than those on graphite, against marks of 25% and 7%. It met our marks on 6 bond lengths in graphene's holes (1.2% off on average; 4 are EXAFS fits of N-doped carbon powders) and on adatoms' sites and magnetism (5 of 6 right, but not Co's site).", "known_errors": "The search can miss a lower path or minimum. A second one, with other random starts and twice the effort, moved 5 of 58 random cases' barriers by over 0.1 eV: one down by 0.4 eV (53%), and four up by 8 to 14%. Another learned potential led DFT to a barrier over 0.1 eV lower in 2 of 27 (by 4 to 5%), and to such a deeper minimum in 1 of 28 (by 7% of its binding). Cells about twice as large moved 10 barriers by 0.05 eV on average (1.5% of their mean, but 45% of the smallest), and their binding energies by up to 7%, though the cases that depend most on the k-mesh weren't among them. In 4 cases VASP, on the same structures, differed by up to 0.02 eV in the barrier (at most 8%) and up to 0.13 eV in the binding energy (29% of that one).", "definitions": "A minimum counts if the guest has pulled none of the sheet's atoms from its place and lies within 3.4 Å of the defect's axis, or else only where no other was found. A landing is the lowest such one that an atom dropped from that side relaxed into, which can lie within the sheet, or at which the proposed paths stopped at over 2.1 Å from the middle on that side, if the way from there has the same top. A barrier is the path's top over that landing, so it leaves out the energy to get away again afterwards. The binding energy is the free atom's and the empty sheet's, less that of the deepest minimum that counts, which needn't lie on the path. A height is over the sheet's middle plane, as that lies about the atom. The solid metal is hcp Ru.", "empty_sheet": {"cell": "Mo40S80", "unstrained_lattice_constant_A": 3.172, "faces_are_alike": true, "widest_straight_channel_radius_to_the_nuclei_A": 2.07, "cell_moment_muB": {"r²SCAN+rVV10": 0.0, "HSE06+rVV10": 0.0, "rev-vdW-DF2": 0.0, "RPBE": 0.0}, "highest_filled_and_lowest_empty_level_from_the_upper_vacuum_eV": {"r²SCAN+rVV10": [-5.43, -5.31], "HSE06+rVV10": [-5.77, -5.17]}, "about": "The cell holds two opposed boundaries, 10.5 Å apart, and its sides were relaxed before the guest came. The second has the other element's like bonds, and the levels can be its."}, "free_atom_moment_muB": {"r²SCAN+rVV10": 4.0, "HSE06+rVV10": 4.0, "rev-vdW-DF2": 4.0, "RPBE": 4.0}, "outcome": "In r²SCAN+rVV10 the cell's moment is 0 μB at the upper landing and 2 at the top, so the barrier assumes that the spin changes freely on the way. In r²SCAN+rVV10 the opening holds the atom 2.9 eV more tightly than the perfect sheet does, so getting away costs more than passing.", "energies": {"barrier_from_above_eV": {"r²SCAN+rVV10": 1.18, "HSE06+rVV10": 1.17, "rev-vdW-DF2": 1.1, "RPBE": 1.17}, "binding_energy_eV": {"r²SCAN+rVV10": 5.7, "HSE06+rVV10": 5.6, "rev-vdW-DF2": 6.03, "RPBE": 4.76}, "top_over_the_free_atom_eV": {"r²SCAN+rVV10": -4.52, "HSE06+rVV10": -4.43, "rev-vdW-DF2": -4.93, "RPBE": -3.59}, "deepest_minimum_over_the_solid_metal_eV": {"r²SCAN+rVV10": 0.98}, "top_over_the_solid_metal_eV": {"r²SCAN+rVV10": 2.15}, "deepest_minimum_over_an_adatom_on_the_perfect_sheet_eV": {"r²SCAN+rVV10": -2.85, "HSE06+rVV10": -3.11, "rev-vdW-DF2": -2.83, "RPBE": -2.5}, "top_over_an_adatom_on_the_perfect_sheet_eV": {"r²SCAN+rVV10": -1.67, "HSE06+rVV10": -1.94, "rev-vdW-DF2": -1.74, "RPBE": -1.33}}, "agreement": {"barrier_from_above": "The 4 functionals span 0.08 eV (7% of r²SCAN+rVV10's value), and agree on the sign.", "binding_energy": "The 4 functionals span 1.27 eV (22% of r²SCAN+rVV10's value), and agree on the sign.", "top_over_the_free_atom": "The 4 functionals span 1.34 eV (30% of r²SCAN+rVV10's value), and agree on the sign."}, "rates": {"about": "log₁₀ of the passages a second of an atom at the upper landing, by Arrhenius's law with an assumed, and not calculated, attempt frequency of 10¹³ per second. It leaves out getting away on the far side, and the atom's leaving by easier ways.", "at_100_C": {"r²SCAN+rVV10": -2.9, "HSE06+rVV10": -2.8, "rev-vdW-DF2": -1.9, "RPBE": -2.8, "spread_in_decades": 1.1}, "at_400_C": {"r²SCAN+rVV10": 4.2, "HSE06+rVV10": 4.2, "rev-vdW-DF2": 4.8, "RPBE": 4.2, "spread_in_decades": 0.6}}, "landing_from_above": {"height_A": 1.2, "nearest_neighbours_A": {"S": [2.37, 2.39, 2.39], "Mo": [2.42, 2.42, 2.78, 2.78]}, "guest_hirshfeld_moment_muB": 0.59, "guest_bader_charge_e": 0.08, "largest_move_of_a_sheet_atom_A": 0.24, "cell_moment_muB": {"r²SCAN+rVV10": 0.0, "HSE06+rVV10": 0.0, "rev-vdW-DF2": 0.0, "RPBE": 0.0}, "highest_filled_and_lowest_empty_level_from_the_upper_vacuum_eV": {"r²SCAN+rVV10": [-5.45, -5.21], "HSE06+rVV10": [-5.78, -5.08]}}, "top_of_the_path": {"height_A": 0.07, "nearest_neighbours_A": {"Mo": [2.3, 2.48, 2.76, 2.82], "S": [2.31, 2.31, 2.55, 2.67]}, "guest_hirshfeld_moment_muB": 0.15, "guest_bader_charge_e": 0.16, "sheet_bonds_opened": ["Mo–S from 2.46 to 3.32 Å", "Mo–S from 2.46 to 3.16 Å"], "largest_move_of_a_sheet_atom_A": 0.67, "cell_moment_muB": {"r²SCAN+rVV10": 2.0, "HSE06+rVV10": 2.0, "rev-vdW-DF2": 0.0, "RPBE": 0.0}, "about_the_moments": "On the finer k-mesh r²SCAN+rVV10 gives the cell 0.0 μB, so these moments, and the splitting of any levels, come partly from the coarser one.", "highest_filled_and_lowest_empty_level_from_the_upper_vacuum_eV": {"r²SCAN+rVV10": [-5.54, -5.29], "HSE06+rVV10": [-5.93, -5.19]}, "energy_of_bending_the_sheet_alone_eV": 3.12}, "path": {"about": "From above to below, in r²SCAN+rVV10, without the finer mesh. Energies count from the landing from above, and the images' include the smearing's entropy.", "steps": [{"minimum_eV": 0.0, "height_A": 1.2, "nearest_neighbours_A": {"S": [2.37, 2.39, 2.39], "Mo": [2.42, 2.42, 2.78, 2.78]}}, {"hop": "climbed", "top_eV": 1.15, "images_height_A": [1.2, 0.62, 0.62, 0.07, -0.67, -1.2], "images_eV": [0.0, 0.65, 0.64, 1.15, 0.61, 0.0], "images_cell_moment_muB": [0.0, 0.0, 0.0, 2.0, 2.0, 2.0]}, {"minimum_eV": 0.0, "height_A": -1.2, "nearest_neighbours_A": {"S": [2.37, 2.39, 2.39], "Mo": [2.42, 2.42, 2.78, 2.78]}}], "crosses_this_far_from_the_axis_A": 0.6}, "structures": {"about": "Cartesian positions in Å, from r²SCAN+rVV10, of the guest and of 24 of the sheet's atoms about its way.", "cell": [[16.932, 0.0, 0.0], [0.0, 20.971, 0.0], [0.0, 0.0, 17.0]], "empty": ["Mo 1.95 1.17 0.00", "S 0.56 2.29 1.57", "S 0.56 2.29 -1.57", "S -2.35 -3.32 1.53", "S -2.35 -3.32 -1.53", "Mo -1.20 -1.83 0.00", "S -4.81 1.44 1.61", "S -4.81 1.44 -1.61", "Mo -1.20 1.83 0.00", "S -2.35 3.32 1.53", "S -2.35 3.32 -1.53", "Mo -3.78 0.00 0.00", "S -1.87 0.00 1.51", "S -1.87 0.00 -1.51", "Mo 1.17 4.10 0.00", "S 3.65 1.44 1.61", "S 3.65 1.44 -1.61", "Mo 1.17 -4.10 0.00", "Mo 1.95 -1.17 0.00", "S 0.56 -2.29 1.58", "S 0.56 -2.29 -1.57", "S 3.65 -1.44 1.61", "S 3.65 -1.44 -1.61", "Mo 4.69 0.00 0.00"], "landing_from_above": ["Ru 0.32 0.00 1.31", "Mo 1.98 1.26 0.08", "S 0.50 2.34 1.74", "S 0.52 2.32 -1.47", "S -2.44 -3.41 1.61", "S -2.36 -3.33 -1.51", "Mo -1.30 -1.92 0.13", "S -4.87 1.46 1.62", "S -4.81 1.44 -1.60", "Mo -1.30 1.92 0.13", "S -2.44 3.41 1.61", "S -2.36 3.33 -1.51", "Mo -3.82 0.00 0.04", "S -2.02 0.00 1.70", "S -1.86 0.00 -1.35", "Mo 1.18 4.11 0.04", "S 3.71 1.50 1.64", "S 3.64 1.43 -1.60", "Mo 1.18 -4.11 0.04", "Mo 1.98 -1.26 0.08", "S 0.50 -2.34 1.74", "S 0.52 -2.32 -1.47", "S 3.71 -1.50 1.64", "S 3.64 -1.43 -1.60", "Mo 4.68 0.00 0.02"], "top_of_the_path": ["Ru -0.34 0.44 0.09", "Mo 2.01 1.23 0.02", "S 0.50 2.36 1.55", "S 0.53 2.37 -1.53", "S -2.43 -3.54 1.59", "S -2.43 -3.52 -1.57", "Mo -1.30 -2.15 0.02", "S -4.76 1.44 1.61", "S -4.75 1.42 -1.59", "Mo -1.45 2.45 -0.04", "S -2.48 3.62 1.65", "S -2.51 3.63 -1.72", "Mo -3.74 -0.06 0.03", "S -1.86 -0.40 1.61", "S -1.83 -0.33 -1.50", "Mo 1.16 4.17 -0.01", "S 3.69 1.47 1.64", "S 3.67 1.46 -1.62", "Mo 1.18 -4.16 0.01", "Mo 1.95 -1.21 0.02", "S 0.56 -2.43 1.57", "S 0.56 -2.42 -1.54", "S 3.65 -1.46 1.62", "S 3.64 -1.46 -1.60", "Mo 4.69 -0.01 0.01"]}, "run_times": ["relaxation with r²SCAN+rVV10 in our DFT code (3 atoms): 6 s on 8 vCPUs (AMD EPYC).", "starting structures, relaxed by the learned potential PET-MAD-S 1.6 (120 atoms): 82 s on 4 vCPUs (AMD EPYC).", "relaxation with r²SCAN+rVV10 in our DFT code (120 atoms): 46 s on 16 vCPUs (AMD EPYC).", "r²SCAN+rVV10 relaxations in our DFT code, with searches for lower electronic states, 10 runs (120 to 121 atoms): 256 to 693 s each on 16 vCPUs (AMD EPYC).", "a search for resting places and paths, by the learned potential PET-MAD-S 1.6 (121 atoms): 780 s on 8 vCPUs (Intel Xeon).", "r²SCAN+rVV10 climbing elastic band in our DFT code, with a search for lower electronic states at its top, 3 runs (121 atoms): 1,890 to 2,368 s each on 16 vCPUs (AMD EPYC, Intel Xeon).", "single points in our DFT code, with searches for lower electronic states, by r²SCAN+rVV10, rev-vdW-DF2, RPBE, 5 runs (1 to 121 atoms): 30 to 2,857 s each on 16 vCPUs (AMD EPYC).", "HSE06+rVV10 single point in our DFT code, started from r²SCAN+rVV10's, with searches for lower electronic states, 4 runs (1 to 121 atoms): 26 to 126 s each on one H200.", "single points in our DFT code, with searches for lower electronic states, by r²SCAN+rVV10 (120 atoms): 353 s on 16 vCPUs (AMD EPYC).", "r²SCAN+rVV10 relaxation of the solid metal in our DFT code (2 atoms): 10 s on 8 vCPUs (AMD EPYC)."]}